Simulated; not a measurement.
{"formula": "CsZnScF6", "space_group": "Imma", "property": "band gap", "method": {"name": "HSE06, without phonons or spin–orbit coupling, but for the values that name the coupling", "program": "dft"}, "notes": ["Coordinates of k are in the reciprocal axes of the conventional cell."], "values": {"band_gap_eV": 7.23, "gap_type": "indirect", "valence_top_at": "zone-boundary point k = (0, 0, 1)", "conduction_bottom_at": "Γ", "least_direct_gap_eV": 7.29, "least_direct_gap_at": "Γ", "band_gap_with_spin_orbit_eV": 7.23}, "structure": {"cell": {"a": 7.388, "b": 7.639, "c": 10.675}, "sites": [["Cs", "4e", 0, 0.25, 0.6023], ["Zn", "4c", 0.25, 0.25, 0.25], ["Sc", "4a", 0, 0, 0], ["F", "4e", 0, 0.25, 0.3141], ["F", "4e", 0, 0.25, 0.9319], ["F", "16j", 0.1964, 0.0573, 0.1217]], "relaxed_in": "r²SCAN", "starting_structure": "a calculated one from the Alexandria database"}, "ground_state": {"method": "r²SCAN", "program": "dft", "energy_above_hull_meV_per_atom": 0, "band_gap_eV": 5.6, "magnetic_order": "none"}, "notes_on_the_results": {"notes": ["Spin–orbit coupling doesn't change the gap in r²SCAN on this structure, and so is taken not to change HSE06's."], "on_the_method": {"known_error": "In our tests on 19 halides to which it gave over 6 eV, HSE06 was 2 eV narrower than the measured gap on average."}}, "run_times": {"this_property": ["HSE06 single point with band energies (18 atoms, 16 k-points, bands at 3 k-points): 23 s on 16 vCPUs (Intel Xeon).", "r²SCAN+SOC single point with band energies (18 atoms, 3×3×3 k-mesh, with a search for the band edges over many further k-points): 8 s on 16 vCPUs (Intel Xeon).", "Together these used 8.3 vCPU-minutes.", "Of these, the runs added for a study of the band edges with spin–orbit coupling (methods run: r²SCAN+SOC) used 2.1 vCPU-minutes.", "A calculation may also rest on runs that weren't added for it."]}}